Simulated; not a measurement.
{"property": "hyperfine couplings of a paramagnetic defect, as ESR and ENDOR would see them", "host": "α-Al₂O₃", "formula": "Al2O3", "defect": "an interstitial H next to an interstitial H", "symbol": "H_i–H_i", "charge": 1, "spin_S": "1/2", "method": "Every coupling is calculated by DFT, and not measured, in the plane-wave PAW program VASP 6.6.1 (a patched build), with the tensors as in Szász, Hornos, Marsman and Gali (Phys. Rev. B 88, 075202). Each is under its method's name: the screened hybrid HSE06; DD-PBE0, an unscreened hybrid with a share of 1/ε∞ = 0.322 of exact exchange (with ε∞ from r²SCAN in our DFT code); the meta-GGA r²SCAN; or the GGA PBEsol. With less exact exchange a trapped carrier tends to spread further. The cell has 190 sites, on r²SCAN's lattice from our DFT code, with the Γ point alone, a cutoff of 400 eV and the PAW files Al_GW, H and O. The starting structure and the spin came from an earlier search over sites, shapes and spins, in r²SCAN and HSE06 in our DFT code. HSE06 relaxed it at that spin, aiming at forces under 0.05 eV/Å. Each method was then made self-consistent at that one structure and spin, from HSE06's orbitals. The contact term includes VASP's perturbative term for the core's polarisation at O, which VASP finds with a GGA's potential in every method. It leaves out the frozen core's polarisation at Al. The calculation is scalar-relativistic, with no spin–orbit coupling, and so has no g shift and no orbital term. It has no vibrations either. Nuclear spins, moments and abundances are from EasySpin's table, after Stone (IAEA INDC(NDS)-0658 and 0650).", "lab_check": "For nuclei other than transition-metal guests' own, the method passed its check against 73 measured couplings of 45 centres: HSE06's median error in a coupling's size was 7%, with 65 within 30%. DD-PBE0's was 7%, r²SCAN's 10% and PBEsol's 19%. HSE06's median error in 16 measured quadrupole couplings' sizes was 8%, and 58 of 71 centres had the point group of their source's model. Signs weren't checked, and many of the measured values were read from abstracts or from others' tables. Another 8 measured centres have no finished calculation.", "known_error": "In tests in HSE06 on a few centres, the largest coupling of the atom with the most spin changed by up to 7% in a cell twice as large (5 centres, in SiC, AlN, Si₃N₄ and HfO₂), by up to 3% with a higher cutoff and finer grids (9 centres), and by under 1% when relaxed further (10). In the first two of those tests, weaker couplings changed by up to 11% and 6%. All of those were at the Γ point. For five more centres in smaller cells of InGaZnO₄, In₂O₃ and ZnO, three of them at a mean-value point, the higher cutoff and finer grids changed none by over 4%. In narrower gaps the spin reaches further, and the errors are larger: for Se⁺ in Si, in PBEsol, 512 sites on a mesh changed the nearest Si's coupling by about 20%, and a weaker one by over a factor of two. Each PAW file was tested on a few small radicals or free ions, against all-electron X2C in PySCF in the same functional, with the coupling's operator by our own code. Each isotope below has VASP's error in a for the worst test with s-like spin, and for the worst with pure p or d spin, whose a comes from polarisation alone, where there was such a test. Those errors are percentages of the all-electron HSE06 value, and a positive one lies on the side away from zero. With p or d spin, much of r²SCAN's and PBEsol's difference from HSE06 in a is this error in the core's treatment, so b and the atoms' spins compare the functionals more fairly. The field gradients weren't tested in that way. Quadrupole couplings of B, Zn, Ga, Ge and In may be somewhat off. Searching 61 defects again, with three times the random moves, found a lower state at 7 of their 183 stable charges (4%).", "definitions": "Couplings are for H = S·A·I, with the state's whole spin S, and include the sign of the isotope's magnetic moment. The isotropic part a is the contact term. The axial part b is half of the dipolar principal value of largest size, so an axial tensor has a + 2b along its axis and a − b across it. At g = 2, 28.0 MHz splits a line by 1 mT. Vzz is the electric field gradient's principal value of largest size, and η is |Vxx − Vyy|/|Vzz|. In the methods other than HSE06, b and Vzz are from the principal values whose axes lie nearest to HSE06's. An atom's spin is the net spin, in electrons, of all the space that is nearer to it than to any other atom, so a vacancy's is shared among its neighbours. The parts by angular momentum are those within its PAW sphere, which misses much of a diffuse orbital and can take in some of a neighbour's. Places are in Å from the defect's middle. They and the axes are in the Cartesian frame of the primitive cell below. A small v is a vacancy.", "notes": ["In the search this charge was never the lowest, at any Fermi level in the gap, so it would be seen only out of equilibrium, as after light or irradiation.", "The quadrupole coupling of Al may be somewhat too small, through its PAW file."], "structure_in_HSE06": {"in_words": "One H lies between the sites, with 1 H at 1.14 Å, 4 O at 1.76 to 2.12 Å and 2 Al at 1.98 to 2.11 Å. One H lies between the sites, with 1 O at 1.06 Å and 1 H at 1.14 Å. Those two atoms are 1.14 Å apart.", "atoms_as_element_x_y_z_spin": ["H 0.31 -0.44 -0.17 0.48", "H -0.31 0.44 0.17 0.08", "O -0.66 1.15 0.89 0.10", "O 1.08 -1.61 -1.24 0.09", "O -0.58 -1.71 0.99 0.06", "O 1.84 -0.13 0.99 0.06", "Al 0.16 -0.21 -2.13 0.00", "O -1.51 -0.29 -1.23 0.05", "Al 0.23 -0.30 1.94 0.00", "O 0.92 1.30 -1.25 0.04", "Al -2.30 1.20 -0.43 0.00", "Al 0.22 2.63 0.05 0.00", "Al 2.57 -1.61 0.11 0.00", "Al 0.16 -2.99 -0.37 0.00"]}, "spin_on_all_atoms_by_element": {"HSE06": {"Al": 0.01, "H": 0.56, "O": 0.43}, "DD-PBE0": {"Al": 0.01, "H": 0.57, "O": 0.42}, "r²SCAN": {"Al": 0.01, "H": 0.55, "O": 0.44}, "PBEsol": {"Al": 0.02, "H": 0.52, "O": 0.46}}, "isotopes": {"¹H": {"I": "1/2", "γ/2π_MHz/T": 42.577, "natural_abundance_percent": 99.9885, "tests_on_radicals": {"with s-like spin": {"all_electron_a_in_HSE06_MHz": 1440, "VASP's_error_percent": {"HSE06": 0, "r²SCAN": 1, "PBEsol": 0}}}}, "¹⁷O": {"I": "5/2", "γ/2π_MHz/T": -5.774, "Q_barn": -0.0256, "natural_abundance_percent": 0.038, "tests_on_radicals": {"with s-like spin": {"all_electron_a_in_HSE06_MHz": -275, "VASP's_error_percent": {"HSE06": 3, "r²SCAN": 15, "PBEsol": 6}}, "with pure p spin": {"all_electron_a_in_HSE06_MHz": -58.8, "VASP's_error_percent": {"HSE06": 5, "r²SCAN": 69, "PBEsol": 19}}, "VASP's_error_in_b_in_HSE06_percent": 2}}, "²⁷Al": {"I": "5/2", "γ/2π_MHz/T": 11.103, "Q_barn": 0.1466, "natural_abundance_percent": 100.0, "tests_on_radicals": {"with s-like spin": {"all_electron_a_in_HSE06_MHz": 640, "VASP's_error_percent": {"HSE06": -1, "r²SCAN": -5, "PBEsol": 0}}, "with pure p spin": {"all_electron_a_in_HSE06_MHz": -118, "VASP's_error_percent": {"HSE06": 4, "r²SCAN": 11, "PBEsol": -4}}, "VASP's_error_in_b_in_HSE06_percent": 0}}}, "about_the_shells": "No symmetry was imposed on the runs. The approximate point group has those of the crystal's operations that keep the nearby atoms within 0.07 Å (0.2 Å in a flexible network, if its bonds match), and the main spins and their couplings within 15%, in HSE06 or on a mesh if one was run. Spins and tensors are averaged over it, since the supercell and its k-point often have less symmetry than the defect. Where they split like nuclei by more than that, the group found is too low. A shell is the nuclei of one element that lie about as far from the defect's middle and whose principal values match within about 5% of the largest, by symmetry or by chance. Its values are their mean, and its place, neighbours and axis are those of one of them. Only the defect's own atoms, those with the most spin and the most strongly coupled are given, and none that lies nearly as close to the defect's image in the next cell. The values are for one frozen structure, whose spin can be gathered on fewer atoms than ESR finds. A real centre that hops or tunnels between like distortions shows their average, and one on another of the host's sites may differ.", "approximate_point_group": "C1", "shells": [{"nucleus": "¹H", "count": 1, "role": "the defect's own and the one with the most spin in HSE06", "place_Å": "0.31 -0.44 -0.17", "neighbours": "1 H at 1.14 Å", "spin_on_each_atom": {"HSE06": 0.479, "DD-PBE0": 0.489, "r²SCAN": 0.468, "PBEsol": 0.432}, "spin_in_its_sphere_in_HSE06": {"s": 0.307, "p": 0.005}, "isotropic_a_MHz": {"HSE06": 1186, "DD-PBE0": 1211, "r²SCAN": 1190, "PBEsol": 1046}, "axial_b_MHz": {"HSE06": 9.8, "DD-PBE0": 9.86, "r²SCAN": 10.2, "PBEsol": 9.6}, "principal_values_in_HSE06_MHz": [1205, 1181, 1170], "axis_of_b_in_HSE06": "-0.56 0.79 0.24"}, {"nucleus": "¹H", "count": 1, "role": "the defect's own", "place_Å": "-0.31 0.44 0.17", "from_the_nearest_atom_with_the_most_spin_Å": 1.14, "neighbours": "1 O at 1.06 Å and 1 H at 1.14 Å", "spin_on_each_atom": {"HSE06": 0.083, "DD-PBE0": 0.082, "r²SCAN": 0.083, "PBEsol": 0.09}, "spin_in_its_sphere_in_HSE06": {"s": 0.015, "p": 0.024}, "isotropic_a_MHz": {"HSE06": 47.2, "DD-PBE0": 39.9, "r²SCAN": 65.2, "PBEsol": 78.3}, "axial_b_MHz": {"HSE06": 47.0, "DD-PBE0": 48.2, "r²SCAN": 46.6, "PBEsol": 41.5}, "principal_values_in_HSE06_MHz": [141, 2.51, -2.0], "axis_of_b_in_HSE06": "-0.51 0.76 0.40"}, {"nucleus": "¹⁷O", "count": 1, "place_Å": "1.08 -1.61 -1.24", "from_the_nearest_atom_with_the_most_spin_Å": 1.76, "neighbours": "1 H at 1.76 Å and 4 Al at 1.87 to 2.01 Å", "spin_on_each_atom": {"HSE06": 0.091, "DD-PBE0": 0.09, "r²SCAN": 0.095, "PBEsol": 0.092}, "spin_in_its_sphere_in_HSE06": {"s": 0.007, "p": 0.075}, "isotropic_a_MHz": {"HSE06": -56.6, "DD-PBE0": -59.0, "r²SCAN": -60.3, "PBEsol": -48.5}, "core's_part_of_a_in_HSE06_MHz": 12.4, "axial_b_MHz": {"HSE06": -16.0, "DD-PBE0": -16.0, "r²SCAN": -16.8, "PBEsol": -15.5}, "principal_values_in_HSE06_MHz": [-88.6, -40.6, -40.5], "axis_of_b_in_HSE06": "-0.42 0.75 0.52", "quadrupole_coupling_eQVzz/h_MHz": {"HSE06": 1.74, "DD-PBE0": 1.76, "r²SCAN": 1.64, "PBEsol": 1.58}, "η_in_HSE06": 0.53}, {"nucleus": "¹⁷O", "count": 1, "place_Å": "-0.66 1.15 0.89", "from_the_nearest_atom_with_the_most_spin_Å": 2.14, "neighbours": "1 H at 1.06 Å and 4 Al at 1.91 to 2.15 Å", "spin_on_each_atom": {"HSE06": 0.104, "DD-PBE0": 0.106, "r²SCAN": 0.101, "PBEsol": 0.097}, "spin_in_its_sphere_in_HSE06": {"s": 0.006, "p": 0.088}, "isotropic_a_MHz": {"HSE06": -49.8, "DD-PBE0": -51.3, "r²SCAN": -52.4, "PBEsol": -48.2}, "core's_part_of_a_in_HSE06_MHz": 15.2, "axial_b_MHz": {"HSE06": -19.1, "DD-PBE0": -19.4, "r²SCAN": -18.6, "PBEsol": -17.4}, "principal_values_in_HSE06_MHz": [-88.0, -30.8, -30.6], "axis_of_b_in_HSE06": "-0.38 0.76 0.53", "quadrupole_coupling_eQVzz/h_MHz": {"HSE06": -4.64, "DD-PBE0": -4.73, "r²SCAN": -4.68, "PBEsol": -4.07}, "η_in_HSE06": 0.48}, {"nucleus": "¹⁷O", "count": 1, "place_Å": "-0.58 -1.71 0.99", "from_the_nearest_atom_with_the_most_spin_Å": 1.93, "neighbours": "4 Al at 1.88 to 2.01 Å and 1 H at 1.93 Å", "spin_on_each_atom": {"HSE06": 0.062, "DD-PBE0": 0.061, "r²SCAN": 0.064, "PBEsol": 0.067}, "spin_in_its_sphere_in_HSE06": {"s": 0.004, "p": 0.052}, "isotropic_a_MHz": {"HSE06": -36.6, "DD-PBE0": -38.1, "r²SCAN": -38.8, "PBEsol": -32.1}, "core's_part_of_a_in_HSE06_MHz": 8.64, "axial_b_MHz": {"HSE06": -11.3, "DD-PBE0": -11.2, "r²SCAN": -11.7, "PBEsol": -11.5}, "principal_values_in_HSE06_MHz": [-59.3, -25.3, -25.2], "axis_of_b_in_HSE06": "0.46 0.72 -0.52", "quadrupole_coupling_eQVzz/h_MHz": {"HSE06": 2.17, "DD-PBE0": 2.2, "r²SCAN": 2.07, "PBEsol": 1.96}, "η_in_HSE06": 0.68}, {"nucleus": "¹⁷O", "count": 1, "place_Å": "1.84 -0.13 0.99", "from_the_nearest_atom_with_the_most_spin_Å": 1.94, "neighbours": "4 Al at 1.87 to 2.01 Å and 1 H at 1.94 Å", "spin_on_each_atom": {"HSE06": 0.056, "DD-PBE0": 0.054, "r²SCAN": 0.057, "PBEsol": 0.06}, "spin_in_its_sphere_in_HSE06": {"s": 0.004, "p": 0.046}, "isotropic_a_MHz": {"HSE06": -32.9, "DD-PBE0": -34.3, "r²SCAN": -34.9, "PBEsol": -28.7}, "core's_part_of_a_in_HSE06_MHz": 7.74, "axial_b_MHz": {"HSE06": -10.2, "DD-PBE0": -10.1, "r²SCAN": -10.6, "PBEsol": -10.4}, "principal_values_in_HSE06_MHz": [-53.3, -22.7, -22.6], "axis_of_b_in_HSE06": "0.85 0.03 0.52", "quadrupole_coupling_eQVzz/h_MHz": {"HSE06": 2.17, "DD-PBE0": 2.19, "r²SCAN": 2.08, "PBEsol": 1.96}, "η_in_HSE06": 0.52}, {"nucleus": "¹⁷O", "count": 1, "place_Å": "-1.52 -0.29 -1.23", "from_the_nearest_atom_with_the_most_spin_Å": 2.12, "neighbours": "4 Al at 1.86 to 2.00 Å and 2 H at 1.99 to 2.12 Å", "spin_on_each_atom": {"HSE06": 0.051, "DD-PBE0": 0.05, "r²SCAN": 0.053, "PBEsol": 0.056}, "spin_in_its_sphere_in_HSE06": {"s": 0.003, "p": 0.042}, "isotropic_a_MHz": {"HSE06": -28.1, "DD-PBE0": -29.1, "r²SCAN": -30.3, "PBEsol": -25.7}, "core's_part_of_a_in_HSE06_MHz": 7.08, "axial_b_MHz": {"HSE06": -9.38, "DD-PBE0": -9.29, "r²SCAN": -9.76, "PBEsol": -9.67}, "principal_values_in_HSE06_MHz": [-46.9, -18.8, -18.7], "axis_of_b_in_HSE06": "0.87 -0.02 0.49", "quadrupole_coupling_eQVzz/h_MHz": {"HSE06": 2.1, "DD-PBE0": 2.12, "r²SCAN": 2.01, "PBEsol": 1.9}, "η_in_HSE06": 0.59}, {"nucleus": "²⁷Al", "count": 1, "place_Å": "0.16 -0.21 -2.13", "from_the_nearest_atom_with_the_most_spin_Å": 1.98, "neighbours": "6 O at 1.90 to 1.93 Å and 1 H at 1.98 Å", "spin_on_each_atom": {"HSE06": -0.002, "DD-PBE0": -0.002, "r²SCAN": -0.003, "PBEsol": 0.001}, "spin_in_its_sphere_in_HSE06": {"s": -0.002, "p": -0.003, "d": 0.002}, "isotropic_a_MHz": {"HSE06": -22.0, "DD-PBE0": -23.4, "r²SCAN": -20.8, "PBEsol": -13.4}, "axial_b_MHz": {"HSE06": 1.22, "DD-PBE0": 1.22, "r²SCAN": 1.07, "PBEsol": 1.38}, "principal_values_in_HSE06_MHz": [-23.3, -23.2, -19.6], "axis_of_b_in_HSE06": "-0.02 0.02 1.00", "quadrupole_coupling_eQVzz/h_MHz": {"HSE06": 0.25, "DD-PBE0": 0.24, "r²SCAN": 0.28, "PBEsol": 0.27}}], "agreement_between_methods": {"about": "Each is against HSE06. The overlap is 1 − Σ|s − s′|/Σ(|s| + |s′|) over all atoms, and is 1 where their spins are the same. The counts and the mean are over the shells above that have a principal value of 5 MHz or more in HSE06, and the mean is of the changes' sizes, in the principal value whose axis lies nearest to that of HSE06's largest.", "DD-PBE0": {"overlap_of_the_atoms'_spins": 0.99, "shells_with_the_same_sign_of_a": "8 of 8", "same_strongest_shell": true, "mean_change_in_the_largest_principal_value_percent": 3}, "r²SCAN": {"overlap_of_the_atoms'_spins": 0.98, "shells_with_the_same_sign_of_a": "8 of 8", "same_strongest_shell": true, "mean_change_in_the_largest_principal_value_percent": 5}, "PBEsol": {"overlap_of_the_atoms'_spins": 0.95, "shells_with_the_same_sign_of_a": "8 of 8", "same_strongest_shell": true, "mean_change_in_the_largest_principal_value_percent": 12}}, "host_crystal": {"space_group": "R-3c", "primitive_cell_Å": ["-4.7596 0.0000 0.0000", "2.3798 -4.1219 0.0000", "-2.3798 1.3740 4.3321"], "supercell_matrix": [[-2, -3, -1], [0, 2, -1], [3, 0, -1]], "nearest_image_Å": 12.7}, "run_times": ["a rough start in PBEsol or PBEsol+U, an HSE06 relaxation, and the couplings in HSE06 and then in the three other methods, in VASP (192 atoms): 5,011 s on 16 vCPUs (AMD EPYC)."]}